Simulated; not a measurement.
{"fragment": "W(CH3)4", "formula": "WC4H12", "face": "tetragonal WSi₂(112)", "about": "Part of a network of reactions for the thermal atomic layer deposition of WSi2 on itself. The slab was cut from the crystal at rev-vdW-DF2's lattice (a = 3.226, c = 7.858 Å), and is 8.4 Å thick, with its lowest 57% of atoms held and Si outermost. In rev-vdW-DF2 it had the lowest surface energy of 19 endings of 9 low-index faces that aren't polar, each in its smallest cell, at chemical potentials midway between those of the film's equilibria with its two neighbouring solids. In rev-vdW-DF2's tests of this slab with Cl, CO and an adatom, a finer k-mesh than the energies' moved an energy of adsorption by up to 0.005 eV (0.3%), a wider cell (where the site was the same) by 0.04 eV (2.4%), and more held layers by 0.09 eV (5.5%), where the percentages are of those energies' mean size. Its outer atoms shift off their symmetric places, in patterns that lie within 0.02 eV a cell of one another. The film is taken to be this form of the crystal, though it may grow in another, or be amorphous.", "method": "Plane-wave PAW DFT. rev-vdW-DF2 made the structures and vibrations, from starts that learned potentials proposed, and r²SCAN+rVV10, optB88-vdW and RPBE are single points on those structures. optB88-vdW is close kin to rev-vdW-DF2, so their agreement shows little, and RPBE has no dispersion, so it binds large fragments too weakly. A star marks what is adsorbed. Each fragment is alone in its cell on a clean face, where a film that grows is crowded and rough. Energies are electronic, with no zero-point energy unless they say so. The slab is W24Si60, with its lowest 48 atoms held, in a cell of 1.24 nm² by 25 Å, with a dipole correction. Its k-mesh is 2×2 shifted for structures and 3×3 for energies, which are extrapolated from a Gaussian smearing of 0.2 eV. Each energy had a search for lower electronic states. rev-vdW-DF2's also tested for a magnet, and the other methods have spin only where it found one. Free molecules and solids were relaxed in rev-vdW-DF2 too, in cells and meshes of their own, and each method has one cutoff for them and the slab. Atoms count as bonded within 1.22 times the sum of their covalent radii plus 0.1 Å, and hollows of different stacking aren't told apart. Wavenumbers are with the slab held still, so by the reduced mass the stretch of a bond to one of its atoms is too low, by up to about half where that atom is much the lighter.", "search": "The learned potential PET-MAD relaxed 112 starts, which were made by docking it at random sites. It then tried 96 changes to the lowest. Another learned potential relaxed 144 more starts. DFT relaxed 5 of the proposed structures.", "known_errors": ["Against 9 binding energies of H, O and small molecules on Ru, Rh and Ir, derived from measurements, the mean absolute error was 0.33 eV (29% of the mean size) in rev-vdW-DF2, 0.49 (43%) in r²SCAN+rVV10, 0.33 (29%) in optB88-vdW and 0.29 (25%) in RPBE. In rev-vdW-DF2, all of them were too strong. RPBE's error is mostly that of NH₃ and two alkanes, which it binds too weakly or not at all. In rev-vdW-DF2, 7 differences between them of over 0.2 eV (0.61 on average) were 25% off, and 100% had the right sign. So rev-vdW-DF2 missed our pass mark (0.2 eV and 25%, with differences under 50% off and 85% right in sign). Trends between faces are barely tested. No measured case had a halogen, a precursor or a large ligand, or was on Mo or a compound.", "In all 26 whole reactions that were checked against tabulated enthalpies (of metal halides, carbonyls and RuO₄), all four methods put the way from the gaseous precursor to the film too far uphill, by a mean 1.6 to 1.9 eV a molecule (47% to 57% of the mean size). Their spread doesn't show this error, and how it's shared among the steps is unknown.", "A random 75 early fragments were searched again, about three times as hard and from another seed. In rev-vdW-DF2 that found a state over 0.1 eV lower (3% of a mean formation energy) in 6 of them, by at most 0.8 eV. The larger ones among them had had about 50 to 65 starts on PET-MAD, where later ones have 112."], "first_starts_that_became_something_else_on_PET-MAD": {"W(CH3)3* + CH3*": 25, "W(CH3)2* + 2 CH3*": 6, "W(CH3)* + 3 CH3*": 3}, "formation_energy_eV": {"reaction": "W(solid) + 4 CH4(g) → W(CH3)4* + 2 H2(g)", "rev-vdW-DF2": 3.33, "r²SCAN+rVV10": 3.37, "optB88-vdW": 3.24, "RPBE": 4.86, "range": "1.62 eV, 44% of their mean size (0.13 eV without RPBE)", "signs": "agree"}, "in_rev-vdW-DF2": {"bonded": "W to 3 Si and 1 W; C to 1 Si (×2)", "bonds_to_the_slab_Å": {"W1–W(s)": [2.53], "W1–Si(s)": [2.62, 2.75, 2.76], "C6–Si(s)": [1.96], "C10–Si(s)": [2.01]}, "own_bonds_Å": {"W1–C2": 2.18, "W1–C6": 2.57, "W1–H7": 2.14, "W1–C10": 2.4, "W1–H12": 2.08, "W1–C14": 2.21}, "bader_charge_e": -0.87, "bader_charges_e": {"W1": 1.1, "C2": -0.37, "C6": -0.7, "C10": -0.66, "C14": -0.37}, "work_function_eV": {"clean": 4.63, "with_it": 3.99}, "d_band_centre_of_the_bonded_atoms_when_clean_eV": -0.31, "largest_move_of_a_slab_atom_Å": 0.2, "poses_and_their_eV_above_it_on_the_structures_mesh": [["W to 3 Si and 1 W; C to 1 Si (×2)", 0.0], ["W to 2 Si and 1 W", 0.32], ["W to 2 Si and 1 W", 0.35]], "structure_Å": "W1 0.00 0.00 1.32; C2 -1.71 0.92 2.31; H3 -1.81 0.47 3.32; H4 -2.66 0.68 1.78; H5 -1.68 2.01 2.43; C6 -1.37 -2.05 2.05; H7 -0.85 -1.35 2.75; H8 -2.44 -1.97 2.32; H9 -0.97 -3.03 2.34; C10 1.48 1.79 1.96; H11 2.42 1.64 2.51; H12 0.68 1.44 2.67; H13 1.27 2.86 1.81; C14 1.47 -1.05 2.59; H15 1.51 -2.13 2.35; H16 2.49 -0.66 2.57; H17 1.12 -0.97 3.64; W(s) 0.06 -0.38 -1.18; Si(s) -0.81 2.01 -0.39; Si(s) 2.01 1.17 0.12; Si(s) -1.31 -2.09 0.10"}, "doubts": ["Some of these results are doubtful; see the notes after them."], "notes_on_the_results": {"doubts": ["In DFT 2 of its 5 starts didn't stay whole, and the lowest of those became W(CH3)2* + 2 CH3*, so this minimum may be a high and short-lived one, whose energy is no guide to how strongly the face binds it."]}, "run_times": ["a search for a fragment's poses with the learned potential PET-MAD (101 atoms): 1,228 s on 16 vCPUs (AMD EPYC).", "relaxations with a learned potential, and not DFT (101 atoms): 39 s on one shared H100.", "rev-vdW-DF2 relaxation of a slab, 6 runs (84 to 101 atoms): 26 to 438 s each on 16 vCPUs (AMD EPYC).", "rev-vdW-DF2 single point on a slab, with a search for lower electronic states, 3 runs (84 to 101 atoms): 16 to 335 s each on 16 vCPUs (AMD EPYC).", "r²SCAN+rVV10 single point on a slab, with a search for lower electronic states, 2 runs (84 to 101 atoms): 82 to 179 s each on 16 vCPUs (AMD EPYC).", "optB88-vdW single point on a slab, with a search for lower electronic states, 2 runs (84 to 101 atoms): 29 to 58 s each on 16 vCPUs (AMD EPYC).", "RPBE single point on a slab, with a search for lower electronic states, 2 runs (84 to 101 atoms): 19 to 58 s each on 16 vCPUs (AMD EPYC).", "rev-vdW-DF2 force constants of an adsorbate by finite differences in the DFT code, 3 runs (101 atoms): 530 to 711 s each on 16 vCPUs (AMD EPYC)."]}